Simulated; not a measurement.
{"formula": "ThCu2In", "space_group": "P6_3/mmc", "property": "relaxed structure and formation energy", "method": {"name": "r²SCAN", "program": "our DFT code", "known_error": "On alloys and other crystals with few anions or none in our tests, it missed measured formation enthalpies by 0.05 eV per atom and volumes by 1.5% on average. Its competing phases and elements may have used any of our builds. Put on one zero, their energies agreed within 0.13 meV per atom in nine of ten, but about one magnetic run in fifty ended in another state."}, "notes": ["A learned potential took the relaxation's first steps, and DFT finished it. No distortion of lower symmetry was looked for, except any that an order of spins or orbitals brings, so the crystal may be unstable against one.", "The values with spin–orbit coupling rest on a further run, with no atom moved. All the others leave it out. In our tests on ThN and ThTe, the coupling raised the formation energy by 0.01 eV per atom in our DFT code, but by 0.06 and 0.03 in VASP.", "The hull is built from a list of measured and predicted phases of these elements, in the same method. Most of those were relaxed by a learned potential and then loosely by DFT, which in a few left the potential's cell as it was.", "In our tests the cohesive energies of 22 transition metals missed by 0.4 eV per atom on average, and a compound carries its elements' errors in proportion.", "In our tests the cohesive energies of Th to Cm missed by up to 1 eV per atom.", "The states at the Fermi level are averaged over about 0.1 eV.", "The formation energy is relative to fcc Th, fcc Cu and tetragonal In.", "Thorium has no stable isotope, so this crystal is radioactive."], "caution": "Some of these results are doubtful; see the notes after them.", "structure": {"cell": {"a": 4.62, "c": 8.62}, "sites": [["Th", "2c", "1/3", "2/3", 0.25], ["Cu", "4f", "1/3", "2/3", 0.5979], ["In", "2a", 0, 0, 0]], "relaxed_in": "r²SCAN", "before_relaxation": {"source": "a calculated one from the Open Quantum Materials Database", "space_group": "P6_3/mmc", "cell": {"a": 4.648, "c": 8.604}, "sites": [["Th", "2c", "1/3", "2/3", 0.25], ["Cu", "4f", "1/3", "2/3", 0.5985], ["In", "2a", 0, 0, 0]]}}, "values": {"formation_energy_eV_per_atom": -0.308, "energy_above_hull_meV_per_atom": 12, "cohesive_energy_eV_per_atom": 4.34, "band_gap_eV": 0.0, "states_at_fermi_level_per_eV_per_atom": 0.58, "unenhanced_sommerfeld_coefficient_mJ_per_K2_per_mol_of_atoms": 1.36, "density_g_per_cm3": 9.88, "volume_Å3_per_atom": 19.92, "magnetic_order": "none", "formation_energy_with_spin_orbit_eV_per_atom": -0.316, "band_gap_with_spin_orbit_eV": 0.0, "states_at_fermi_level_with_spin_orbit_per_eV_per_atom": 0.56, "dimensions_of_bonding": 3, "is_polar": false, "nearest_neighbours_Å": {"Cu–Cu": 2.62, "Cu–In": 2.8, "Th–Cu": 2.97}, "neighbours": {"Th": "8 Cu (6 at 2.97 and 2 at 3.00 Å) and 6 In at 3.43 Å", "Cu": "4 Cu (1 at 2.62 and 3 at 3.16 Å), 3 In at 2.80 Å and 4 Th (3 at 2.97 and 1 at 3.00 Å)", "In": "6 Cu at 2.80 Å and 6 Th at 3.43 Å"}, "lowest_mixture_of_other_formulas": [{"formula": "ThCuIn", "space_group": "F-43m", "share_of_atoms": 0.562, "formation_energy_eV_per_atom": -0.39, "structure_is_from": "OQMD"}, {"formula": "ThCu5In", "space_group": "Pnma", "share_of_atoms": 0.438, "formation_energy_eV_per_atom": -0.23, "structure_is_from": "the Materials Project"}], "energy_above_that_mixture_meV_per_atom": 12}, "notes_on_the_results": {"notes": ["Learned potentials relaxed some other structures of this formula and put them higher, and DFT didn't calculate them, so one may still be lower. The nearest is in space group Fm-3m, and is estimated to lie about 45 meV per atom higher.", "The relaxed crystal is itself among the listed phases, one from OQMD.", "No lower state came from starting with parallel or opposed spins."]}, "run_times": {"relaxation_and_ground_state": ["The learned potential PET-MAD, first guess at the structure, which DFT may not use (8 atoms): 15 s on 4 vCPUs (AMD EPYC).", "Our DFT code, r²SCAN single point, 7 runs (8 atoms): from 10 s (256 k-points, light settings) to 21 s (256 k-points, spin-polarised, light settings) on 4 vCPUs (Intel Xeon), summing to 1.8 min.", "Our DFT code, r²SCAN single point, 3 runs (16 atoms, 128 k-points, spin-polarised, light settings): 12 to 24 s each on 16 vCPUs (Intel Xeon), summing to 53 s.", "Our DFT code, r²SCAN relaxation (8 atoms, 320 k-points, 6 steps): 25 s on 4 vCPUs (Intel Xeon).", "Our DFT code, r²SCAN single point with band energies (8 atoms, 405 k-points, bands at 128 k-points): 27 s on 4 vCPUs (Intel Xeon).", "Our DFT code, r²SCAN single point with density of states (8 atoms, 196 k-points, 1,568-point k-mesh for the density of states): 21 s on 4 vCPUs (Intel Xeon).", "Our DFT code, r²SCAN+SOC single point with density of states (8 atoms, 196 k-points, 1,568-point k-mesh for the density of states): 25 s on 16 vCPUs (Intel Xeon).", "Together these used 34 vCPU-minutes."]}}